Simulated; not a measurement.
{"formula": "Cu2Al2Te3Se", "space_group": "C2", "property": "point defect", "of": {"defect": "Cu on Al's site"}, "method": {"name": "r²SCAN+rVV10 supercell at one k-point, searched from several starting structures in PBEsol, corrected for its size, and set against HSE06's band edges", "program": "VASP 6.6.1, with our DFT code for the band edges and the permittivity, and pydefect 0.10.1 for the correction", "known_error": "This sort of defect wasn't checked systematically, but donors' levels deeper than 0.1 eV were 0.4 eV from measured ones on average, and anion vacancies' 0.6 eV; formation energies were 0.5 eV off for Schottky and Frenkel pairs, nearly all in halides, and a like calculation of neutral oxygen vacancies was 0.8 eV off."}, "notes": ["Charges from +4 to −4 were calculated, in a supercell of 48 atoms whose images lie 11.0 Å apart. There, at one mean-value k-point, away from Γ, VASP relaxed 26 defect structures with PBEsol, and then, with r²SCAN+rVV10, the best at each charge that the defect held. A relaxation stops, often at its first step in the second functional, once it is predicted to gain under 4 meV more in the first or 8 meV in the second, and that gain is counted. One that runs out of steps may have up to 50 meV left. The size correction (after Kumagai and Oba) uses a static permittivity of 9.7 to 10.1 by axis.", "Where Cu has a partly filled d or f shell, its levels are less sure, since r²SCAN misplaces such a shell.", "Only the nearest neighbours are listed, so longer bonds may be left out.", "The remaining notes are on the crystal's structure and ground state.", "r²SCAN+rVV10 puts Cu's and Ag's filled d levels too high, so such a compound's gap is typically 0.6 to 1.1 eV too narrow, and can close."], "caution": "Some of these results are doubtful; see the notes after them.", "values": {"host_band_gap_eV": 2.05, "stable_charges": [0, -1, -2], "further_charges_may_be_stable": true, "transition_levels": [{"charges": "0/-1", "above_valence_band_eV": null, "below_conduction_band_eV": null}, {"charges": "-1/-2", "above_valence_band_eV": null, "below_conduction_band_eV": null}], "formation_energy_with_fermi_level_at_valence_band_top_eV": {"0": null, "-1": null, "-2": 2.22}, "formation_energy_with_fermi_level_in_mid_gap_eV": null, "growth_for_these_energies": {"favours_the_defect": "most", "chemical_potentials_from_elements_at_0_K_eV": {"Cu": -0.09, "Al": -1.39}, "in_equilibrium_with": ["the phases into which the crystal would decompose, in its place", "solid CuAlSe₂ from the Materials Project", "solid CuAlTe₂ from the Materials Project", "solid Cu₅Te₄ from our own calculations", "solid CuAl₅Se₈ (structure by analogy)"]}, "opposite_growth": {"chemical_potentials_from_elements_at_0_K_eV": {"Cu": 0.0, "Al": -1.11}, "in_equilibrium_with": ["the phases into which the crystal would decompose, in its place", "elemental Cu", "solid CuAlSe₂ from the Materials Project", "solid CuAl₅Se₈ (structure by analogy)"], "adds_to_formation_energy_eV": 0.19}, "unpaired_electrons": {"-1": 1, "-2": 0}}, "structure": {"cell": {"a": 13.076, "b": 5.901, "c": 5.909, "beta": 116.39}, "sites": [["Cu", "4c", 0.1195, 0, 0.8569], ["Al", "4c", 0.1204, 0.474, 0.3827], ["Te", "2a", 0, 0.7421, 0], ["Te", "4c", 0.2498, 0.7359, 0.7594], ["Se", "2b", 0, 0.236, 0.5]], "relaxed_in": "r²SCAN+rVV10", "starting_structure": "a calculated one from the Open Quantum Materials Database"}, "ground_state": {"method": "r²SCAN+rVV10", "program": "our DFT code", "energy_above_hull_meV_per_atom": 13, "magnetic_order": "none"}, "notes_on_the_results": {"notes": ["Aligned by the mean electrostatic potential, HSE06's valence-band top lies 0.53 eV below r²SCAN+rVV10's, and its conduction-band bottom 0.10 eV above r²SCAN+rVV10's, whose gap is 1.42 eV with the supercell's settings. These values leave out spin–orbit coupling, which narrows the ground state's gap by 0.10 eV. Unless it is said below, a deep level stays put while those edges move, so its depth changes by that edge's shift.", "The level (0/−1) isn't given: a further hole may well be held like the one before it, but this method can't show how deeply. It isn't known whether the defect can turn positive. It isn't clear whether one of its orbitals shifts with a band edge from r²SCAN to HSE06, which leaves its level (−1/−2) unsettled.", "At a charge of −2, it has 1 Se at 2.41 Å and 3 Te at 2.56 Å, where Al had 1 Se at 2.43 Å and 3 Te at 2.62 Å. At a charge of −1, with one unpaired electron, it has 1 Se at 2.41 Å and 3 Te at 2.55 to 2.58 Å, where Al had 1 Se at 2.43 Å and 3 Te at 2.62 Å.", "These energies put the crystal 13 meV per atom above its competing phases of other formulas, which is within the functional's error, so it is taken as level with them, which narrows the chemical potentials' range or fixes them.", "At a charge of −2 the defect can capture a hole from the valence-band top, which frees 1.14 eV. Its luminescence isn't settled, since its level (−1/−2) turns on whether one of its orbitals moves with a band edge, which is in doubt, so these numbers are only for information. The atoms then move, by 1.4 amu^½ Å in mass-weighted distance, and give 0.06 eV to phonons, so the emission peaks at 1.08 eV. Of that relaxation, 0.03 eV is the correction for the cell's size, mostly for the ions' polarisation beyond it. The motion and its forces are only those within the cell. They relax too little within the cell for the phonons' energy to be told from noise, but by a classical estimate the band is 0.13 eV wide at half its height at 300 K. As it came, that energy is 27 meV, for a Huang–Rhys factor of 2.1, which is only for information. The two states' parabolas cross 5.2 eV up, which is the classical barrier to capture without light. Any error in HSE06's gap passes into these energies.", "These further numbers aren't settled. By r²SCAN+rVV10's own states, at +4, +3, +2, +1, 0, −1 and −2, (0/−1) lies 0.36 eV inside the valence band. A carrier in a wide orbital is counted from its band edge there, and moves with it from r²SCAN to HSE06. The energy of so spread a hole depends on the cell. At its one k-point, the perfect crystal's highest filled level lies 0.20 eV below the valence-band top.", "These numbers aren't settled, and are only for information. With the Fermi level at the valence-band top, the formation energy came out at 1.02 eV or less at a charge of 0 and 1.08 eV at −1. A bound isn't a run's energy, but that of the next charge with a weakly bound carrier added. Counted from the valence-band top, the runs put the level (−1/−2) at 1.14 eV. In mid-gap the formation energy came out at 0.06 eV.", "With the Fermi level at the valence-band top, the formation energy is 3.87 eV at a charge of +4, 2.82 eV at +3, 2.05 eV at +2 and 1.58 eV at +1. By these runs those charges are never stable, and in a larger cell the defect may not keep them.", "With the Fermi level less than 0.94 eV below the conduction-band bottom its energy is below zero, so it would form until it had pushed the Fermi level back."]}, "run_times": {"this_property": ["Our DFT code, r²SCAN single point, 2 runs (8 atoms): 12 s (48 k-points) and 21 s (200 k-points) on 4 vCPUs (AMD EPYC).", "Our DFT code, r²SCAN single point with band energies, 3 runs (8 atoms): from 11 s (48 k-points, bands at 20 k-points) to 24 s (48 k-points, bands at 106 k-points) on 4 vCPUs (AMD EPYC), summing to 57 s.", "Our DFT code, HSE06 single point with band energies (8 atoms, 75 k-points, bands at 3 k-points): 2.0 min on 16 vCPUs (AMD EPYC).", "Our DFT code, r²SCAN DFPT Γ-point phonons, permittivity and Born charges with their ground state (8 atoms, 128 k-points, further k-points of its own for the field's response): 1.7 min on 16 vCPUs (AMD EPYC).", "pydefect, finite-size charge corrections, 32 runs: 2 to 3 s each on 4 vCPUs (AMD EPYC), summing to 83 s.", "Its runs, timed or not, include those on the perfect crystal, and any on an element, but not those behind its hull of competing phases."]}}